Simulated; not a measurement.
{"formula": "Mn5Co", "space_group": "Cmmm", "property": "plasma frequency and Fermi velocity", "method": {"name": "r²SCAN", "program": "The DFT code and BoltzTraP2 26.3.1", "known_error": "In our tests on 28 metals, its plasma frequencies missed the measured ones by 13% in the median and were mostly too high, most of all in the magnets Fe and FeSn, at 1.7 and 2.6 times the measured."}, "notes": ["BoltzTraP2 interpolated the bands from 567 irreducible k-points. The sums over the Fermi surface are at 300 K, without spin–orbit coupling. The plasma frequency is Drude's, unscreened. All electrons are taken to have one mean free path λ, which isn't calculated. Correlations that make electrons heavier are left out.", "These are the figures of the magnetic order that is given, and can change much with that order.", "The remaining notes are on the crystal's structure and ground state.", "r²SCAN puts the magnetic metals Cr, Fe and Co too low in energy beside many of their compounds, so one that has been made can seem unstable, most of all where that element is among its competing phases.", "r²SCAN can give a metal moments that are too large, or that the real one lacks, and can choose the wrong order.", "r²SCAN's large moments on Mn made several metals' volumes over 5% too large in our tests."], "structure": {"cell": {"a": 4.245, "b": 9.044, "c": 4.243}, "sites": [["Mn", "2a", 0, 0, 0], ["Mn", "4i", 0, 0.3375, 0], ["Mn", "4j", 0, 0.1667, 0.5], ["Co", "2c", 0.5, 0, 0.5]], "relaxed_in": "r²SCAN", "starting_structure": "a calculated one from the Alexandria database"}, "values": {"plasma_frequency_eV": 3.62, "rms_fermi_velocity_1e5_m_per_s": 3.26, "resistivity_times_mean_free_path_1e-16_ohm_m2": 13.6, "lowest_plasma_frequency_eV": 2.61, "highest_plasma_frequency_eV": 4.15, "resistivity_times_mean_free_path_along_best_axis_1e-16_ohm_m2": 10.6, "resistivity_times_mean_free_path_along_worst_axis_1e-16_ohm_m2": 23.9}, "ground_state": {"method": "r²SCAN", "program": "dft", "energy_above_hull_meV_per_atom": 52, "magnetic_order": "antiferromagnetic"}, "notes_on_the_results": {"notes": ["The plasma frequency is 4.15 eV along c, 3.91 along a and 2.61 along b, with a root mean square of 3.62. On their own k-mesh, these sums have 0.64 states per eV and atom at the Fermi level.", "The resistivity times λ is 10.6 × 10⁻¹⁶ Ω m² along c, 11.9 along a and 23.9 along b, with a harmonic mean of 13.6.", "The remaining notes are on the crystal's structure and ground state.", "The crystal's relaxation began in space group P-62m with 6 atoms in the primitive cell, and didn't keep that symmetry."]}, "run_times": {"this_property": ["r²SCAN single point with band energies, 6 runs (12 atoms, 512 k-points, spin-polarised): from 19 s (bands at 92 k-points) to 40 s (bands at 216 k-points) on 16 vCPUs (AMD EPYC), summing to 3.3 min.", "BoltzTraP2, band interpolation and Boltzmann transport, 3 runs (12 atoms, 14 bands): from 6 s (92 irreducible k-points) to 7 s (567 irreducible k-points) on 4 vCPUs (AMD EPYC), summing to 19 s.", "Together these used 54 vCPU-minutes."]}}